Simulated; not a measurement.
{"material": "amorphous Si₇₉B₂₁ oxynitride with 24% N", "nominal_atomic_percent": {"B": 7.8, "N": 15.08, "O": 47.77, "Si": 29.35}, "how_its_cells_were_made": "The learned potential PET-MAD-S 1.6 cooled 6 melts of about 100 atoms (starting temperature 4000 to 4500 K) at 110 to 120 K/ps, with its pressure corrected to DFT's, to 45% of their starting temperature, and then to 300 K in a few ps. VASP, in r²SCAN+rVV10 without spin, then relaxed each glass's atoms and volume at 0 K. Springs kept the hot anions from pairing. So fast a quench leaves more disorder than a real glass has, and the composition may really crystallise or unmix.", "caution": "Some of these results are doubtful; see the notes after them.", "cell": "Number 4 of 6. One cell's values scatter about the glass's.", "atoms_in_the_cell": {"B": 7, "N": 15, "O": 48, "Si": 30}, "structure": {"method": "A learned potential's quench, last relaxed in r²SCAN+rVV10 by our DFT code.", "cubic_cell_side_angstrom": 11.158, "positions_angstrom": {"B": [[3.52, 5.34, 2.98], [5.83, 9.47, 9.55], [11.12, 6.16, 2.65], [0.67, 11.07, 9.9], [5.04, 5.24, 9.21], [4.27, 8.66, 11.13], [7.21, 10.24, 2.33]], "N": [[4.87, 4.83, 3.21], [0.2, 10.88, 8.69], [7.57, 4.66, 2.07], [7.85, 9.54, 1.26], [5.78, 2.46, 1.2], [5.67, 8.82, 10.83], [5.56, 6.17, 8.2], [1.22, 0.06, 11.09], [6.29, 7.25, 1.92], [5.74, 3.94, 9.52], [4.12, 1.84, 3.51], [4.79, 8.14, 6.13], [7.5, 4.05, 7.44], [5.28, 5.15, 0.62], [3.76, 5.6, 9.87]], "O": [[6.89, 6.45, 5.96], [3.56, 10.33, 4.65], [0.24, 4.48, 10.67], [6.77, 8.4, 4.25], [0.49, 3.21, 4.9], [3.37, 0.84, 9.63], [10.93, 1.12, 6.35], [10.26, 3.85, 8.32], [1.36, 2.65, 9.31], [8.5, 2.11, 2.02], [8.72, 11.1, 7.87], [3.79, 7.58, 0.64], [4.22, 8.12, 3.53], [10.63, 5.09, 3.36], [7.4, 8.98, 6.64], [6.64, 10.56, 9.32], [2.23, 8.04, 5.22], [2.93, 5.5, 1.73], [10.0, 11.06, 1.72], [10.06, 8.97, 11.05], [2.98, 7.34, 8.07], [7.83, 11.11, 3.18], [10.88, 6.31, 1.32], [5.75, 1.97, 7.51], [3.68, 0.5, 1.12], [1.4, 5.17, 8.4], [8.63, 6.11, 7.79], [8.89, 8.63, 8.73], [7.94, 7.37, 10.8], [6.58, 2.78, 3.79], [5.12, 8.96, 8.51], [1.57, 6.76, 10.46], [5.86, 9.94, 2.52], [10.26, 6.64, 9.91], [4.68, 3.51, 5.66], [9.62, 4.53, 5.85], [3.56, 1.23, 6.12], [1.6, 0.91, 4.39], [10.07, 9.71, 6.53], [2.77, 5.65, 4.09], [3.39, 9.6, 10.71], [10.13, 1.24, 3.93], [3.49, 3.02, 8.05], [3.62, 3.04, 10.84], [0.7, 5.83, 5.56], [7.61, 1.94, 9.26], [8.89, 0.1, 10.54], [0.72, 7.13, 3.27]], "Si": [[3.83, 5.98, 0.41], [7.04, 5.73, 7.4], [7.92, 0.37, 9.32], [4.36, 2.43, 6.83], [7.24, 3.09, 2.29], [3.2, 0.76, 4.62], [6.66, 2.97, 8.43], [2.38, 6.24, 9.13], [4.53, 1.56, 1.9], [0.17, 6.07, 10.98], [4.56, 7.63, 7.77], [5.17, 3.58, 11.12], [0.51, 4.01, 9.14], [9.15, 0.83, 2.74], [10.56, 11.08, 7.34], [5.71, 8.38, 3.02], [3.67, 8.72, 4.94], [6.47, 8.0, 5.75], [1.62, 6.7, 4.55], [2.85, 11.1, 10.93], [9.28, 10.2, 0.57], [6.16, 5.48, 2.04], [8.72, 9.43, 7.38], [2.96, 2.39, 9.46], [10.92, 4.66, 4.91], [9.3, 7.88, 10.1], [6.94, 8.18, 0.62], [9.15, 4.58, 7.39], [0.22, 1.62, 4.86], [5.09, 3.35, 4.09]]}}, "density": {"method": "The volume that VASP's r²SCAN+rVV10 gave after the learned potential's quench.", "known_error": "It was 4% from the measured density (root mean square) in 45 oxide glasses and dense films.", "g_per_cm3": 2.27}, "thermal_conductivity": {"method": "Calculated by the harmonic theory of Allen and Feldman, in r²SCAN+rVV10 without spin, by our plane-wave PAW DFT code. That relaxed the cell's atoms again at its volume, to 0.003 eV/Å, and found its force constants by perturbation theory, at 500 eV and Γ. They were interpolated to 4×4×4 wavevectors, with the long-ranged forces of the Born charges. A mode's diffusivity sums its couplings to the others by the heat flux, and we gave that sum's delta function a Gaussian's standard deviation of 1.7 meV, which is four spacings of the lower half of the modes. The modes have Bose–Einstein statistics, and the structure is frozen at every temperature. Anharmonicity, the long free paths of sound waves, any electrons' heat and a film's interfaces are left out.", "known_error": "It usually reads low, and it failed its check on films. For about 55 bulk oxide glasses at room temperature, it gave a median 0.8 of the measured value, and 0.65 to 1.1 for eight in ten. About a quarter of those were measured as diffusivities, which we multiplied by our own heat capacities. For 19 oxide and nitride films the median was 0.8 too, but that range was 0.5 to 1.6, and it predicted the changes between one laboratory's films no better than assuming none. In–Zn and In–Ga–Zn oxides read 0.45 to 0.75, and no oxide of Hf or Zr could be checked. Other temperatures are nearly unchecked, and the cold values can be much lower still, as Si₃N₄'s was at 100 K.", "at_300_k_w_per_m_k": 0.818, "along_x_y_and_z_at_300_k_w_per_m_k": [0.788, 0.811, 0.855], "by_temperature_w_per_m_k": {"100 K": 0.377, "150 K": 0.54, "200 K": 0.66, "250 K": 0.749, "300 K": 0.818, "400 K": 0.914, "500 K": 0.975, "600 K": 1.02}}, "dielectric_response": {"method": "Perturbation theory in r²SCAN+rVV10 by our DFT code, on a shifted 2×2×2 mesh, with the ions' part from the harmonic modes at Γ. One soft mode can dominate that part in a cell.", "known_error": "These weren't themselves checked against measurements. In 356 oxide cells both constants were a median 2% above those of a method in VASP, whose static constant erred by about 25% against measured oxides. That one was 1.6 to 1.8 times too high for five of nine films with much La or Zr, and only 0.4 to 0.6 of the four highest measured constants, those of Nb₂O₅, SrTa₂O₆, LaLuO₃ and a bismuth borate.", "electronic_dielectric_constant": 2.45, "static_dielectric_constant": 4.33, "mean_born_charges_e": {"B": 2.02, "N": -1.92, "O": -1.66, "Si": 3.15}}, "notes_on_the_results": {"caution": ["In this cell, as last relaxed in r²SCAN+rVV10 by our DFT code, boron has only two neighbours within 2 Å at 1 of 7 sites. The learned potential's fast quench often leaves such atoms, which a real glass needn't have. In r²SCAN+rVV10, cells with them typically have a harmonic mode at 1,800 to 2,100 cm⁻¹, which cells without them lack."]}, "run_times": ["r²SCAN+rVV10 relaxation, perturbation theory with a field and Allen–Feldman sums in our DFT code (100 atoms): 487 s on 16 vCPUs (AMD EPYC)."]}